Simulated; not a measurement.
{"formula": "Nb4Ge2CN", "space_group": "P-3m1", "property": "plasma frequency and Fermi velocity", "method": {"name": "r²SCAN", "program": "The DFT code and BoltzTraP2 26.3.1", "known_error": "In our tests on 28 metals, its plasma frequencies missed the measured ones by 13% in the median and were mostly too high, most of all in the magnets Fe and FeSn, at 1.7 and 2.6 times the measured."}, "notes": ["BoltzTraP2 interpolated the bands from 553 irreducible k-points. The sums over the Fermi surface are at 300 K, without spin–orbit coupling. The plasma frequency is Drude's, unscreened. All electrons are taken to have one mean free path λ, which isn't calculated. Correlations that make electrons heavier are left out."], "values": {"plasma_frequency_eV": 4.62, "rms_fermi_velocity_1e5_m_per_s": 5.81, "resistivity_times_mean_free_path_1e-16_ohm_m2": 14.3, "lowest_plasma_frequency_eV": 4.5, "highest_plasma_frequency_eV": 4.85, "resistivity_times_mean_free_path_along_best_axis_1e-16_ohm_m2": 13.8, "resistivity_times_mean_free_path_along_worst_axis_1e-16_ohm_m2": 14.6}, "structure": {"cell": {"a": 3.279, "c": 12.244}, "sites": [["Nb", "2d", "1/3", "2/3", 0.094], ["Nb", "2d", "1/3", "2/3", 0.4099], ["Ge", "2d", "1/3", "2/3", 0.7473], ["C", "1a", 0, 0, 0], ["N", "1b", 0, 0, 0.5]], "relaxed_in": "r²SCAN", "starting_structure": "a calculated one from the Open Quantum Materials Database"}, "ground_state": {"method": "r²SCAN", "program": "dft", "energy_above_hull_meV_per_atom": 86, "magnetic_order": "none"}, "notes_on_the_results": {"notes": ["The plasma frequency is 4.50 eV in the ab plane and 4.85 along c, with a root mean square of 4.62. On their own k-mesh, these sums have 0.35 states per eV and atom at the Fermi level.", "The resistivity times λ is 14.6 × 10⁻¹⁶ Ω m² in the ab plane and 13.8 along c, with a harmonic mean of 14.3."]}, "run_times": {"this_property": ["r²SCAN single point with band energies (8 atoms, 576 k-points, bands at 88 k-points): 25 s on 4 vCPUs (Intel Xeon).", "r²SCAN single point with band energies, 4 runs (8 atoms, 576 k-points): from 5 s (bands at 216 k-points) to 13 s (bands at 320 k-points) on 16 vCPUs, summing to 37 s.", "BoltzTraP2, band interpolation and Boltzmann transport, 3 runs (8 atoms, 6 bands): from 8 s (88 irreducible k-points) to 8 s (553 irreducible k-points) on 4 vCPUs (AMD EPYC), summing to 24 s.", "Together these used 13 vCPU-minutes."]}}